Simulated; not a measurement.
{"formula": "K3Co(CN)6", "space_group": "P2_1/c", "property": "band gap under pressure", "method": {"name": "r²SCAN, from cells of slightly less and more volume with the shape and atoms relaxed, at 0 K", "program": "dft", "known_error": "In our tests of r²SCAN on nine mostly stiff crystals without moments, the gap's dE/d ln V was on average 1.0 eV from the measured one and its dE/dP 7 meV per GPa, though a soft crystal's error per GPa can be many times that."}, "notes": ["The remaining notes are on the crystal's structure and ground state.", "The gap in r²SCAN is typically 20 to 30% too narrow, by our tests.", "r²SCAN puts the magnetic metals Cr, Fe and Co too low in energy beside many of their compounds, so this crystal's energy above the hull may be too high."], "caution": "Some of these results are doubtful; see the notes after them.", "values": {"gap_slope_with_pressure_meV_per_GPa": 36.8, "gap_slope_with_log_volume_eV": -0.7, "least_direct_gap_slope_with_log_volume_eV": -0.74, "hydrostatic_bulk_modulus_GPa": 19.2}, "structure": {"cell": {"a": 7.006, "b": 10.321, "c": 8.328, "beta": 107.45}, "sites": [["K", "2a", 0, 0, 0], ["K", "4e", 0.4988, 0.2292, 0.875], ["Co", "2c", 0, 0, 0.5], ["C", "4e", 0.1196, 0.1637, 0.5272], ["C", "4e", 0.1812, 0.5554, 0.8876], ["C", "4e", 0.1825, 0.5507, 0.2053], ["N", "4e", 0.1999, 0.2362, 0.0471], ["N", "4e", 0.2922, 0.5896, 0.8166], ["N", "4e", 0.2947, 0.5807, 0.3337]], "relaxed_in": "r²SCAN", "starting_structure": "a calculated one from the Materials Project"}, "ground_state": {"method": "r²SCAN", "program": "dft", "energy_above_hull_meV_per_atom": 49, "band_gap_eV": 4.84, "magnetic_order": "none"}, "notes_on_the_results": {"notes": ["With 2% less and more volume (steps of 0.02 in ln V), and the shape and atoms relaxed, the pressure changes by +0.40 and −0.36 GPa, which is a bulk modulus of 19.2 GPa. Each 1% of volume changes a by 0.51%, b by 0.24% and c by 0.26%, and the angles too.", "The r²SCAN gap changes by +14 meV when squeezed and by −14 meV when stretched, so dE/d ln V is −0.70 eV and dE/dP is 36.8 meV per GPa.", "The least direct gap changes by +15 meV when squeezed and by −15 meV when stretched, so its dE/d ln V is −0.74 eV and its dE/dP is 38.8 meV per GPa.", "A slope of under 1 eV in the volume is within the method's error, so even its sign is unsure."]}, "run_times": {"this_property": ["r²SCAN relaxation in a fixed cell, 9 runs (32 atoms, 72 k-points): from 20 s (2 steps) to 46 s (5 steps) on 16 vCPUs (AMD EPYC), summing to 4.5 min.", "r²SCAN single point with band energies, 3 runs (32 atoms, 20 k-points, bands at 30 k-points): 11 to 14 s each on 16 vCPUs (AMD EPYC), summing to 38 s.", "Together these used 83 vCPU-minutes."]}}